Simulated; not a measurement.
{"formula": "Rh2Ir", "space_group": "P-3m1", "property": "electric field gradients and quadrupole couplings", "method": {"name": "r²SCAN", "program": "dft", "known_error": "These runs use's own PAW data, which differ from the ground state's."}, "notes": ["The gradients are for atoms at rest. Vzz is the tensor's principal value of largest size. A coupling is the size of eQVzz/h, for the isotope's tabulated quadrupole moment Q (Stone, IAEA, INDC(NDS)-0833, 2021).", "Spin–orbit coupling is left out, which can move the gradients at and beside Ir. In our tests it moved some heavy elements' by next to nothing, and Bi's in Bi₂Se₃ by over half."], "caution": "Some of these results are doubtful; see the notes after them.", "values": {"sites": {"Rh": {"Vzz_1e21_V_per_m2": -0.39, "asymmetry": 0.0}, "Ir": {"Vzz_1e21_V_per_m2": 4.23, "asymmetry": 0.0, "Vzz_axis": "along c", "isotope": "191Ir", "quadrupole_coupling_size_MHz": 83.5, "highest_NQR_line_MHz": 41.8}}}, "structure": {"cell": {"a": 2.697, "c": 6.609}, "sites": [["Rh", "2d", "1/3", "2/3", 0.3325], ["Ir", "1a", 0, 0, 0]], "relaxed_in": "r²SCAN", "starting_structure": "a calculated one from the Alexandria database"}, "ground_state": {"method": "r²SCAN", "program": "dft", "energy_above_hull_meV_per_atom": 9, "magnetic_order": "none"}, "notes_on_the_results": {"notes": ["By Löwdin's projections in the DFT code, Ir's d orbitals hold 7.83 electrons, and dxy + dx²−y² − (dxz + dyz)/2 − dz² is −0.03, with z along the axis of Vzz. These counts move charge from anions to cations, so they compare only between sites with like neighbours, and to about 0.03 electron. A positive imbalance makes Vzz more positive, but uneven p orbitals, which aren't counted, often outweigh it.", "The gradient at Ir is less sure than the known error says.", "At Rh, a coarser mesh of k-points may change the gradient by up to a quarter, or by 0.04 × 10²¹ V/m² where it is small.", "The remaining notes are on the crystal's structure and ground state.", "The crystal lies 9 meV per atom above another structure of this formula, one from Alexandria in space group Immm."]}, "run_times": {"this_property": ["r²SCAN single point with electric field gradients (3 atoms, 24,696 k-points): 1.8 min on 4 vCPUs (Intel Xeon).", "r²SCAN single point with electric field gradients on a coarser k-mesh as a check (3 atoms, 9,000 k-points): 36 s on 4 vCPUs (Intel Xeon).", "r²SCAN single point (3 atoms, 5,880 k-points): 18 s on 4 vCPUs (Intel Xeon).", "Together these used 11 vCPU-minutes."]}}